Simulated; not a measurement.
{"formula": "V2Mo5", "space_group": "C2/m", "property": "optical response and colour of a metal", "method": {"name": "r²SCAN", "program": "dft", "known_error": "In our tests on 21 metals, its reflectance near 633 nm missed the measured one by 4 percentage points in the median, but by 19 to 28 in copper, TiN and AuAl₂, and in an earlier test by 38 in VN."}, "notes": ["The spectrum is that of independent particles, without local fields or spin–orbit coupling. The free electrons' damping isn't calculated, but taken as 0.1 eV. The transitions between bands are smeared by 0.1 eV, and their lifetimes, which would smooth peaks and dips, are left out.", "A reflectance is a flat surface's at normal incidence, and the colour is that of its mirror reflection in daylight. They and ε are means over polarisations. The film is free-standing and has that mean ε, and the sunlight is AM1.5G. The sphere is far smaller than the wavelength, and a value for a range is a mean over photon energy. The dip is the lowest clear local minimum from 390 to 750 nm, and its place is only rough.", "The lowest plasmon is taken as the first energy at which ε₁ rises through zero with an ε₂ under 2, or under 5 if that zero is sharp. The strongest peak of energy loss can lie far higher. Over 8 eV ε₁ often grazes zero, so the plasmon can be many eV wide, and another zero could have counted. Its energy hasn't been tested against measurement."], "values": {"unscreened_plasma_energy_of_free_electrons_eV": 7.05, "least_unscreened_plasma_energy_over_polarisations_eV": 6.84, "polarisation_of_plasmon_and_onset": "none, as they are those of the mean ε", "lowest_plasmon_eV": 11.23, "interband_onset_eV": null, "reflectance_percent": {"450 nm": 58, "550 nm": 59, "633 nm": 59, "650 nm": 60}, "permittivity_at_633_nm": {"ε1": -0.21, "ε2": 28}, "dip_in_reflectance": {"wavelength_nm": 400, "reflectance_percent": 53}, "interband_ε2": {"0.5 eV": 40, "0.75 eV": 34, "1 eV": 40, "1.25 eV": 39, "1.5 eV": 33, "2 eV": 28, "3 eV": 21, "5 eV": 17}, "plasmonic_quality_−ε1/ε2_at_633_nm": 0.01, "colour_CIELAB": {"L*": 81, "a*": -2, "b*": 1, "C*": 2}, "sunlight_absorbed_by_an_opaque_piece_percent": 34, "daylight_through_a_10_nm_film_percent": 14, "width_of_hyperbolic_range_eV": 0.0, "absorption_of_a_small_sphere_in_water_um2_per_um3": {"400 to 700 nm": 9.9, "700 to 1350 nm": 3.8}, "mean_interband_ε2_from_800_to_2500_nm": 37}, "structure": {"cell": {"a": 9.796, "b": 3.102, "c": 6.929, "beta": 98.04}, "sites": [["V", "4i", 0.4293, 0, 0.2873], ["Mo", "2a", 0, 0, 0], ["Mo", "4i", 0.1418, 0, 0.4297], ["Mo", "4i", 0.2858, 0, 0.8565]], "relaxed_in": "r²SCAN", "starting_structure": "a calculated one from the Alexandria database"}, "ground_state": {"method": "r²SCAN", "program": "dft", "energy_above_hull_meV_per_atom": 2, "magnetic_order": "none"}, "notes_on_the_results": {"notes": ["The free electrons' plasma energy is 7.05 eV (7.3 along b, 7.0 nearly perpendicular to the ab plane and 6.8 at 8° from a). The mean ε₁ first rises through zero at 1.97 eV, but with an ε₂ of 28 that is too damped to count as a plasmon. The lowest zero that is sharp, or has little loss, is the plasmon at 11.23 eV.", "Up to 8 eV, the mean ε₂ of the transitions between bands has a local peak of 27 at 4.1 eV. It is already over 1 at 0.3 eV, the lowest energy that is looked at, so no onset is given. A clear window, in which it stays under 1 just above the plasmon, is looked for only where the plasmon lies under 5 eV.", "At 633 nm, by axis, ε is −0.69 + 28i at 11° from a, −0.15 + 29i along b and 0.21 + 27i at 19° from c.", "The absorption of a small sphere of it in water has no strong, clear peak between 0.5 and 5 eV, but rises to 24 μm² per μm³ by 5 eV. The sphere's plasmon needs ε₁ near −3.5 and a small ε₂.", "From 3.68 eV to 3.84 eV, ε₁ is negative for one polarisation and positive for another. But to count as hyperbolic it has to be larger in size than ε₂ in both, and no such range is 0.05 eV wide. Within that stretch it comes nearest at 3.76 eV, where ε is −1.0 + 26i at 10° from a and 0.95 + 26i nearly perpendicular to the ab plane."]}, "run_times": {"this_property": ["r²SCAN single point with independent-particle optics (7 atoms, 588 k-points, 68 empty bands): 27 min on 4 vCPUs (AMD EPYC)."]}}